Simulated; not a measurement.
{"title": "Diffusion of Ag through WC, by W vacancies", "series": ["Ag in conducting carbides, on a metal's site", "Guests in WC, on the W site"], "method": "Plane-wave PAW DFT in our DFT code, in a neutral periodic cell of the ideal crystal, of fixed size, at 0 K, with no zero-point energy or spin–orbit coupling. The learned potential PET-OMat-S 1.0 proposed starting structures, and gives none of the values. r²SCAN relaxed them with quicker settings: a 2×2×2 k-mesh, a smearing of 0.2 eV, coarser grids, larger cores for a host's late metals, and plane waves that fade out around 390 eV. r²SCAN's energies are single points at those structures, on a 6×6×6 mesh (interpolated from a coarser one) with that cutoff at 450 eV and a search for lower electronic and magnetic states, and are extrapolated from a smearing of 0.1 eV to none. PBEsol, RPBE and optB86b-vdW gave single points on the coarse mesh, with spin only where r²SCAN has moments and with those structures stretched to each one's own lattice, and take r²SCAN's correction for the mesh. HSE06 did likewise at r²SCAN's lattice, for r²SCAN's lowest form and highest saddle alone, though a hybrid on so coarse a mesh is unreliable in a conductor.", "search": "The potential found 31 forms and tried 166 paths between them. r²SCAN then made 30 relaxations, screened the saddles that could matter by single points, and made 21 climbing-image elastic bands, from bent starts. No saddle's vibrations were calculated. The search allows one vacancy, within 5.2 Å of the guest, and at most one host atom on a wrong site, so it leaves out clusters of vacancies. This is diffusion through the perfect lattice, while in a real film grain boundaries are often much faster.", "definitions": "The migration barrier is the highest saddle of the lowest path found on which the guest can travel without end, over the defect's lowest form. The pair has to travel as a whole, so the vacancy must also get round the guest, or leave it and come back. A binding energy is positive where the two attract. The activation energies are the highest saddle over the lone guest on its site, with and without the cost of making the vacancy, and hold at low temperature while few guests are paired. But where a vacancy costs less than the binding energy, most guests on these sites are paired in equilibrium, so the one with equilibrium vacancies counts from the pair, and equals the migration barrier. Clusters aren't allowed for. A guest that prefers another sort of site has to pay that difference too. A removed host atom goes to a reservoir at either of two limits. Each is where the host meets that pure element (body-centred cubic W; diamond) or, if that comes first, where the other element's vacancies cost nothing. Each method has its own limits, which are named as in r²SCAN. These are outer bounds, which ignore antisites, the host's other compounds and any that the guest would form. A relaxation volume is by how much the defect would swell the crystal at a fixed shape (which the bulk modulus also assumes), and directions are on the conventional cell's three axes.", "known_errors": "Against measurements, the main method's activation energies with equilibrium vacancies, taken at a pure element's chemical potential or midway between the two and not at these records' narrower limits, were 51% off on average (2.25 eV, and at worst 101% too high, for Mo in MoSi₂) for 10 cases in TiC, ZrC, NbC, NiAl, MoSi₂, TiSi₂, CoSi₂ and TiN, and 9 were too high. That misses our mark for the values. The other functionals erred alike. The cell's size and the search's limits explain a part. The rest, which wasn't tested, is probably that real samples are off stoichiometry, and diffuse by clusters of defects or along boundaries. So diffusion in a real film may be many decades faster. The barrier wasn't checked apart from the other terms. In tests, a final mesh 1.6 times as dense moved 9 barriers by 0.01 eV on average (0.4% of their size, and 0.03 eV at most), and 21 vacancies' formation energies by 0.03 eV on average (1.4% of their size, and 0.13 eV at most). Cells of twice the size moved 14 barriers by 0.09 eV on average (3.0% of their size, and 0.39 eV at most), and 12 vacancies' formation energies by 0.07 eV on average (2.3% of their size, and 0.29 eV at most). VASP in our DFT code's place moved 7 barriers by 0.01 eV on average (0.3% of their size, and 0.02 eV at most), and 4 vacancies' formation energies by 0.01 eV on average (0.3% of their size, and 0.02 eV at most). The search can miss a lower path or form. Of 53 routes that a test searched again, twice as hard and with other potentials, 4 ended with a saddle or a resting form over 0.1 eV lower, and 2 with one that much higher, by up to 23% of the barrier. Binding energies are less sure in proportion. The denser mesh moved 7 of them by 0.03 eV on average (9% of their size, and 0.06 eV at most), and the larger cells moved 10 by 0.04 eV (10%, and 0.14 eV at most).", "host": {"name": "WC", "structure": "WC type", "space_group": "P-6m2 (187)", "r²SCAN lattice constants, Å": [2.913, 2.913, 2.836], "r²SCAN bulk modulus, GPa": 404, "supercell": "128 sites, at least 11.34 Å from their images", "formation energy, eV per atom": {"r²SCAN": -0.23, "PBEsol": -0.25, "RPBE": -0.2, "optB86b-vdW": -0.25}, "r²SCAN mean Bader charges, e": {"W": 1.49, "C": -1.49}, "r²SCAN chemical potentials, in eV from the pure elements'": {"W-rich": {"W": 0.0, "C": -0.46}, "C-rich": {"W": -0.46, "C": 0.0}}}, "values": {"migration barrier, eV": {"r²SCAN": 4.06, "PBEsol": 3.96, "RPBE": 3.93, "optB86b-vdW": 3.9, "HSE06": 4.48}, "vacancy's formation energy, eV": {"against pure W": {"r²SCAN": 6.5, "PBEsol": 6.75, "RPBE": 6.06, "optB86b-vdW": 6.54}, "W-rich": {"r²SCAN": 6.5, "PBEsol": 6.75, "RPBE": 6.06, "optB86b-vdW": 6.54}, "C-rich": {"r²SCAN": 6.04, "PBEsol": 6.26, "RPBE": 5.66, "optB86b-vdW": 6.05}}, "activation energy with equilibrium vacancies, eV": {"W-rich": {"r²SCAN": 9.49, "PBEsol": 9.68, "RPBE": 8.94, "optB86b-vdW": 9.4}, "C-rich": {"r²SCAN": 9.03, "PBEsol": 9.19, "RPBE": 8.54, "optB86b-vdW": 8.91}}, "binding energy of the lowest pair, eV": {"r²SCAN": 1.07, "PBEsol": 1.03, "RPBE": 1.05, "optB86b-vdW": 1.03}, "activation energy at a fixed concentration of vacancies, eV": {"r²SCAN": 2.99, "PBEsol": 2.93, "RPBE": 2.88, "optB86b-vdW": 2.86}, "r²SCAN binding energy of a pair 5.05 Å apart, partly with the quicker settings, eV": 0.19, "the path's highest hop that moves the guest": {"in which": "the guest moves 2.78 Å", "its top over the lowest pair, eV": {"r²SCAN": 2.66, "PBEsol": 2.71, "RPBE": 2.56, "optB86b-vdW": 2.64}}, "directions": "That barrier is for travel within the (0 0 1) plane or any equivalent. A vacancy that goes further than 5.2 Å from the guest wasn't tried, and might open more directions at that barrier.", "migration barrier in all three dimensions (an upper bound), eV": {"r²SCAN": 4.52, "PBEsol": 4.52, "RPBE": 4.32, "optB86b-vdW": 4.4}, "agreement": "r²SCAN, PBEsol, RPBE and optB86b-vdW put the migration barrier from 3.90 to 4.06 eV, a spread of 4% of r²SCAN's value."}, "rates": {"about": "Each is log₁₀ of a rate in s⁻¹, as ν exp(−E/kT) with that functional's energy. ν is 6.4 THz, the frequency in a sine-shaped well of the limiting hop's r²SCAN height, length and mass. That leaves out the entropy and the number of equivalent hops, which can add two or more decades, and an error of 0.1 eV is 0.75 decades at 400 °C.", "one pair's passages over the highest saddle": {"100 °C": {"r²SCAN": -42.0, "PBEsol": -40.7, "RPBE": -40.3, "optB86b-vdW": -39.8}, "400 °C": {"r²SCAN": -17.6, "PBEsol": -16.8, "RPBE": -16.6, "optB86b-vdW": -16.4}, "800 °C": {"r²SCAN": -6.3, "PBEsol": -5.8, "RPBE": -5.6, "optB86b-vdW": -5.5}}}, "the lowest form, in r²SCAN": {"form": "The guest is on a site of W, 0.33 Å from its centre. Empty site: W (2.5 Å from the guest).", "guest's nearest atoms' distances, Å": {"C": [2.21, 2.21, 2.21, 2.56, 2.57, 2.57]}, "guest's Bader charge, e": 0.35, "guest's Bader volume, Å³": 14.3, "guest's moment, μB": 0.0, "relaxation volume, Å³": 1.2, "atoms around the guest (x y z from it, Å)": "C 1.67 -0.97 1.07; C 0.00 1.94 1.07; C -1.68 -0.97 1.07; C 1.55 -0.90 -1.82; C 0.00 1.80 -1.83; C -1.56 -0.90 -1.83; W 2.91 -0.02 -0.34; W 1.47 -2.52 -0.34; W 1.44 2.54 -0.34; W -1.48 -2.51 -0.34; W -1.45 2.54 -0.34; W -2.92 -0.02 -0.34; W 0.00 0.00 -3.12"}, "the highest saddle, in r²SCAN": {"on a hop in which": "an atom of W moves 1.51 Å", "that atom's nearest atoms' distances, Å": {"C": [1.95, 2.06, 2.18, 2.4, 2.49], "Ag": [2.52]}, "guest's nearest atoms' distances, Å": {"C": [2.14, 2.19, 2.34, 2.37, 2.41, 2.56], "W": [2.52, 2.68, 2.73, 2.78]}, "guest's Bader charge, e": 0.23, "guest's Bader volume, Å³": 12.4, "guest's moment, μB": 0.0, "relaxation volume, Å³": 1.4, "atoms around the guest (x y z from it, Å)": "C -1.40 -0.75 -1.43; C -1.37 -0.72 1.55; C 1.71 -0.69 -1.44; C 1.76 -0.56 1.49; C 0.23 1.94 -1.41; W 1.96 1.58 0.22; C 0.29 2.00 1.56; W -1.28 -2.36 0.06; W -2.72 0.18 0.07; W 0.23 0.19 -2.76; W 1.72 -2.25 0.05; W 0.24 0.22 2.87; W -1.15 2.71 0.06; C 0.24 -3.16 -1.34; C 0.25 -3.14 1.47"}, "path": {"about": "Energies here are r²SCAN's with the quicker settings, over form A, which is the lowest with the final ones. These hops can be repeated without end, and each round advances the guest by 2.52 Å along [1 -1 0] on average.", "forms": {"A": {"energy, eV": 0.0, "form": "The guest is on a site of W, 0.33 Å from its centre. Empty site: W (2.5 Å from the guest)."}, "B": {"energy, eV": 0.43, "form": "The guest is on a site of W, 0.07 Å from its centre. Empty site: W (2.8 Å from the guest)."}, "C": {"energy, eV": 3.96, "form": "The guest is on a site of W, 0.38 Å from its centre. Empty or shared sites: W (3.2 Å from the guest), W (3.2 Å from the guest). An atom of W (2.5 Å from the guest) lies off the sites, 1.92 Å from an atom of C."}}, "hops": [{"from": "B", "to": "C", "in which": "an atom of W moves 1.51 Å", "top, eV": 4.01}, {"from": "C", "to": "B", "in which": "an atom of W moves 1.51 Å", "top, eV": 4.01}, {"from": "B", "to": "B", "in which": "an atom of W moves 2.79 Å", "top, eV": 3.73}, {"from": "B", "to": "B", "in which": "the guest moves 2.78 Å", "top, eV": 2.62}]}, "run_times": ["r²SCAN relaxation of the perfect supercell, in our DFT code (128 atoms): 47 s on 16 vCPUs (AMD EPYC).", "r²SCAN single points at the full cutoff, on the fine mesh with a search for lower electronic states, and on the coarse mesh, in our DFT code, 9 runs (127 to 128 atoms): 461 to 700 s each on 16 vCPUs (AMD EPYC).", "single points in PBEsol, RPBE, optB86b-vdW, in our DFT code, 4 runs (127 to 128 atoms): 100 to 628 s each on 8 vCPUs (AMD EPYC).", "relaxations of a reference crystal or molecule in each functional, in our DFT code, 8 runs (1 to 8 atoms): 5 to 17 s each on 8 vCPUs (AMD EPYC, Intel Xeon).", "a search for forms and paths with the learned potential PET-OMat-S 1.0, which only proposes structures (127 atoms): 4,395 s on 8 vCPUs (AMD EPYC).", "a stretch of the search for the lowest path, which is many r²SCAN relaxations and elastic bands, in our DFT code, 5 runs (127 atoms): 410 to 3,615 s each on 16 vCPUs (AMD EPYC).", "single points in HSE06, in our DFT code (127 atoms): 982 s on 32 vCPUs (AMD EPYC).", "a search for single sites' forms with the learned potential PET-OMat-S 1.0, which only proposes structures, 2 runs (127 to 128 atoms): 102 to 351 s each on 4 vCPUs (AMD EPYC).", "r²SCAN relaxations of one site, in our DFT code, 2 runs (127 to 128 atoms): 47 to 80 s each on 8 vCPUs (AMD EPYC, Intel Xeon)."]}